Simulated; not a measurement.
{"formula": "NaPdUSe3", "space_group": "Cmcm", "property": "refractive index and optical absorption", "method": {"name": "r²SCAN by independent particles, moved to HSE06's gap, without excitons, local fields, phonons or spin–orbit coupling", "program": "dft", "known_error": "We have no test on magnets, and in our tests on 54 other crystals with direct gaps over 1.2 eV, it missed the refractive index measured below the gap by 3% on average."}, "notes": ["In a magnet one shift for all transitions is crude, and those within an ion's own shell, which colour many such crystals, are missing. With uranium, spin–orbit coupling could lower the edge by anything from almost nothing to about 1.2 eV, and no value from this spectrum is corrected for that. If p, d or f levels of uranium form a band edge, spin–orbit coupling mixes them, which can brighten a weak or forbidden transition, though not one that parity forbids, and can shrink the spread between polarisations. r²SCAN misplaces the f levels of uranium, so the transitions from or to them are unreliable.", "Spin–orbit coupling, which is left out, splits a partly filled f shell, and may change the gap and this spectrum markedly.", "The onsets share the error of HSE06's gap. We have no test on such magnets, and in our tests on four magnetic dioxides of actinides HSE06 missed the measured gap by 0.3 eV on average.", "The remaining notes are on the crystal's structure and ground state.", "A partly filled 5f shell has several states in r²SCAN, and a calculation can end in one that is up to 0.1 eV per atom above the lowest, with another gap and another ranking of the magnetic orders.", "The ground state's moments on uranium are the spins alone, without the orbital moments that spin–orbit coupling brings. The real moments on uranium, and their order, may be quite different, or they may vanish.", "r²SCAN puts the filled 5f levels of uranium too high and the empty ones too low, so the real gap may be much wider than r²SCAN's.", "r²SCAN can choose the wrong magnetic order, or give one to a crystal that really has none."], "caution": "Some of these results are doubtful; see the notes after them.", "structure": {"cell": {"a": 4.07, "b": 13.524, "c": 10.53}, "sites": [["Na", "4c", 0, 0.2426, 0.25], ["Pd", "4c", 0, 0.5331, 0.25], ["U", "4a", 0, 0, 0], ["Se", "4c", 0, 0.9192, 0.25], ["Se", "8f", 0, 0.3618, 0.5539]], "relaxed_in": "r²SCAN", "starting_structure": "a calculated one from the Alexandria database"}, "values": {"refractive_index_at_long_wavelengths": 3.46, "electronic_permittivity": 12.0, "refractive_index_at_589_nm": 2.63, "refractive_index_at_589_nm_by_polarisation": {"along a": 2.92, "along b": 2.8, "along c": 2.22}, "birefringence_at_long_wavelengths": 1.024, "birefringence_at_589_nm": 0.711, "abbe_number": null, "onset_of_direct_absorption_at_1_per_μm_eV": 0.86, "onset_above_band_gap_eV": 0.32, "onset_of_direct_absorption_at_10_per_μm_eV": 0.99, "direct_absorption_at_589_nm_per_μm": 17, "efficiency_of_an_ideal_solar_cell_0.5_μm_thick_by_direct_absorption_percent": 13.2}, "ground_state": {"method": "r²SCAN", "program": "dft", "energy_above_hull_meV_per_atom": 36, "magnetic_order": "antiferromagnetic"}, "notes_on_the_results": {"notes": ["Every transition is moved up by 0.40 eV, which makes the least direct gap 0.86 eV, as in HSE06. The band gap in HSE06 is 0.54 eV, and without phonons nothing is absorbed between the two.", "The transition across r²SCAN's least direct gap is weak: its Kane energy 2|p|²/m is 0.02 eV, as a mean over polarisations (0.05 along a, 0.01 along b and 0.00 along c). Several states lie at each end, and the Kane energy is summed over those at one end. No transition at that point up to 3.0 eV higher has a mean Kane energy of 1 eV.", "Some polarisation reaches 1 per μm at 0.86 eV, and at 0.97 eV all of them do, a spread of 0.11 eV. By axis, it is first reached at 0.86 eV along a, 0.97 eV along b and 0.88 eV along c.", "Up to 8 eV, the mean ε₂, smoothed by 0.1 eV, has peaks of 10 at 1.5 eV, 7.5 at 2.6 eV and 7.1 at 4.2 eV.", "Light of 589 nm lies above the direct gap, so the index there is the real part of a complex one, which we haven't tested and which can change fast with the wavelength. The mean index rises by 0.4554 from 656 to 486 nm, for an Abbe number of 3.6, which doesn't count, since the crystal absorbs at or near those wavelengths.", "Sunlight (AM1.5G) offers 65.1 mA/cm² above the band gap of 0.54 eV, of which a film 500 nm thick on a mirror, with no reflection at its front, absorbs 52.1 by direct transitions. With only the radiative loss of a perfect absorber with that gap, a film's efficiency would be 13.2%.", "The remaining notes are on the crystal's structure and ground state.", "The ground state's band edges weren't searched for again with spin–orbit coupling, so its gap with that may be too wide."]}, "run_times": {"this_property": ["HSE06 single point with band energies, 3 runs (24 atoms, 12 k-points, spin-polarised): from 18 min to 18 min (both of those: bands at 10 k-points) on 32 vCPUs, summing to 55 min.", "PBEsol+U single point, 2 runs (24 atoms, 6 k-points, spin-polarised): 11 to 13 min each on 4 vCPUs (Intel Xeon).", "PBEsol+U search for the lowest filling of the orbitals (24 atoms, 6 k-points, spin-polarised, light settings): 12 min on 16 vCPUs (Intel Xeon).", "r²SCAN single point with independent-particle optics, 2 runs (24 atoms, 96 k-points, spin-polarised): 14 min (1 k-point for the optics, 98 empty bands) and 57 min (174 empty bands, k·p interpolation between the k-points) on 32 vCPUs (Intel Xeon).", "Together these used 72 vCPU-hours."]}}